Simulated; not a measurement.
{"formula": "Gd2Nb3Ge4", "space_group": "Pnma", "property": "magnetic ground state among collinear orders", "method": {"name": "r²SCAN", "program": "dft", "known_error": "On compounds whose moments are Gd's in our tests, it told rightly whether a magnet has a net moment or is an antiferromagnet in 74 of 88, and gave a net moment to 14 of the 68 antiferromagnets. Its competing phases and elements may have used any of our builds. Put on one zero, their energies agreed within 0.13 meV per atom in nine of ten, but about one magnetic run in fifty ended in another state."}, "notes": ["The moments are spins alone, and a site's is that within a sphere whose radius is about 0.4 of its atom's shortest bond.", "A label such as Nb2 counts that element's sites, in the structure's order.", "r²SCAN can choose the wrong magnetic order in a metal."], "caution": "Some of these results are doubtful; see the notes after them.", "structure": {"cell": {"a": 7.023, "b": 13.586, "c": 7.212}, "sites": [["Gd", "8d", 0.0019, 0.0954, 0.1731], ["Nb", "4c", 0.1641, 0.25, 0.514], ["Nb", "8d", 0.1595, 0.6274, 0.3277], ["Ge", "4c", 0.0399, 0.25, 0.8773], ["Ge", "4c", 0.3049, 0.25, 0.1332], ["Ge", "8d", 0.1719, 0.0422, 0.5399]], "relaxed_in": "r²SCAN", "starting_structure": "a calculated one from the Materials Project"}, "values": {"magnetic_order": "antiferromagnetic", "kind_of_order_is_decided_in_this_method": false, "net_moment_μB_per_formula_unit": 0.0, "site_moments_μB": {"Gd": [7.07, -7.07], "Nb2": [0.04, -0.04], "Ge3": [0.03, -0.03]}, "list_of_orders": [{"order": "the ground state's order (spins opposed in none of the Gd–Gd pairs at 3.60 Å, none at 3.68 Å and all at 4.20 Å)", "energy_meV_per_magnetic_atom": -0.6}, {"order": "spins opposed in none of the Gd–Gd pairs at 3.60 Å, half at 3.68 Å and all at 4.20 Å", "energy_meV_per_magnetic_atom": -0.3}, {"order": "parallel spins", "energy_meV_per_magnetic_atom": 0}, {"order": "spins opposed in none of the Gd–Gd pairs at 3.60 Å, half at 3.68 Å and none at 4.20 Å", "energy_meV_per_magnetic_atom": 0.6}, {"order": "spins opposed in all of the Gd–Gd pairs at 3.60 Å, none at 3.68 Å and all at 4.20 Å", "energy_meV_per_magnetic_atom": 1.8}]}, "ground_state": {"method": "r²SCAN", "program": "dft", "energy_above_hull_meV_per_atom": 0}, "notes_on_the_results": {"notes": ["By their coarse meshes of k-points, the list's energies can be several meV off.", "The magnetic order is undecided, since the lowest states are too close to rank with confidence. One of them has a net moment of 14.0 μB per formula unit, and the values are for another. Spins are parallel out to 3.68 Å, and opposed in all of the Gd–Gd pairs at 4.20 Å and in none at 5.38 Å. The spins form (010) layers 2.6 to 4.2 Å apart, two up and two down.", "This is the lowest state found from 33 collinear starts. The list's distances and energies, per Gd, are from rougher runs with fewer k-points, on the structure relaxed from parallel spins. With the full k-points, and relaxed only where that promised a gain, this state lies 0.6 meV per Gd below parallel spins. Relaxing this order promised next to no gain, so its structure is the one to which the parallel start relaxed. The list leaves out further states, from +0.7 up."]}}